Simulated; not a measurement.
{"formula": "Ba2Cu3VS6", "space_group": "C2/c", "property": "Raman spectrum", "method": {"name": "harmonic modes at Γ, from force constants, Born charges and Raman tensors by perturbation theory in r²SCAN, with Placzek's formula for a powder's areas at 532 nm and 300 K, off resonance", "program": "The DFT code, with our own scripts for the modes, their symmetries and their areas", "known_error": "In our tests on 40 insulators, half of 110 measured Raman lines were met within 1.4%, and nine in ten within 7%; the line of largest area was the one that is measured strongest in 8 of 10 crystals (whose spectra we took from memory), and no efficiency was set against a measured one."}, "notes": ["Strongest means of largest area. Widths aren't calculated, and a narrow line may stand taller.", "Only a few kinds of bond are examined in naming a mode's motion, so it may also stretch others.", "The remaining notes are on the crystal's structure and ground state.", "r²SCAN puts Cu's and Ag's filled d levels too high, so such a compound's gap is typically 0.6 to 1.1 eV too narrow, and can close."], "caution": "Some of these results are doubtful; see the notes after them.", "values": {"lines_allowed_by_symmetry": 36, "strongest_line_cm-1": 405, "strongest_line_percent_of_area": 39, "strongest_line_efficiency_1e-9_per_cm_per_sr": 17000, "total_efficiency_1e-9_per_cm_per_sr": 43000, "lines": [{"frequency_cm-1": 40, "symmetry": "Bg", "area_percent_of_strongest": null, "kinetic_energy_and_motion": "Ba 70%, S 21%"}, {"frequency_cm-1": 44, "symmetry": "Bg", "area_percent_of_strongest": null, "kinetic_energy_and_motion": "S 45%, Cu 32%, Ba 19%"}, {"frequency_cm-1": 53, "symmetry": "Ag", "area_percent_of_strongest": 5, "kinetic_energy_and_motion": "Ba 76%, Cu 18%"}, {"frequency_cm-1": 54, "symmetry": "Bg", "area_percent_of_strongest": 8, "kinetic_energy_and_motion": "Ba 57%, Cu 32%"}, {"frequency_cm-1": 54, "symmetry": "Ag", "area_percent_of_strongest": 13, "kinetic_energy_and_motion": "Ba 91%"}, {"frequency_cm-1": 65, "symmetry": "Bg", "area_percent_of_strongest": 3, "kinetic_energy_and_motion": "Ba 62%, S 19%, Cu 18%"}, {"frequency_cm-1": 69, "symmetry": "Ag", "area_percent_of_strongest": 1, "kinetic_energy_and_motion": "Ba 79%, Cu 18%"}, {"frequency_cm-1": 75, "symmetry": "Bg", "area_percent_of_strongest": 3, "kinetic_energy_and_motion": "Cu 45%, S 33%, Ba 18%"}, {"frequency_cm-1": 79, "symmetry": "Ag", "area_percent_of_strongest": 27, "kinetic_energy_and_motion": "Cu 65%, Ba 30%"}, {"frequency_cm-1": 84, "symmetry": "Ag", "area_percent_of_strongest": 1, "kinetic_energy_and_motion": "Cu 70%, S 20%"}, {"frequency_cm-1": 88, "symmetry": "Ag", "area_percent_of_strongest": 4, "kinetic_energy_and_motion": "S 48%, Cu 34%"}, {"frequency_cm-1": 89, "symmetry": "Bg", "area_percent_of_strongest": "<1", "kinetic_energy_and_motion": "Cu 52%, S 30%"}, {"frequency_cm-1": 91, "symmetry": "Bg", "area_percent_of_strongest": 3, "kinetic_energy_and_motion": "Cu 57%, S 24%, Ba 18%"}, {"frequency_cm-1": 96, "symmetry": "Bg", "area_percent_of_strongest": 2, "kinetic_energy_and_motion": "Cu 63%, S 26%"}, {"frequency_cm-1": 109, "symmetry": "Bg", "area_percent_of_strongest": "<1", "kinetic_energy_and_motion": "Cu 50%, Ba 31%, S 16%"}, {"frequency_cm-1": 118, "symmetry": "Ag", "area_percent_of_strongest": 4, "kinetic_energy_and_motion": "S 59%, Cu 36%"}, {"frequency_cm-1": 118, "symmetry": "Bg", "area_percent_of_strongest": "<1", "kinetic_energy_and_motion": "S 65%, Cu 28%"}, {"frequency_cm-1": 138, "symmetry": "Ag", "area_percent_of_strongest": 4, "kinetic_energy_and_motion": "Cu 68%, S 31%"}, {"frequency_cm-1": 148, "symmetry": "Ag", "area_percent_of_strongest": 23, "kinetic_energy_and_motion": "S 79%"}, {"frequency_cm-1": 169, "symmetry": "Bg", "area_percent_of_strongest": 1, "kinetic_energy_and_motion": "S 55%, V 33%"}, {"frequency_cm-1": 186, "symmetry": "Ag", "area_percent_of_strongest": 7, "kinetic_energy_and_motion": "S 64%, V 27%"}, {"frequency_cm-1": 206, "symmetry": "Bg", "area_percent_of_strongest": 3, "kinetic_energy_and_motion": "S 46%, Cu 28%, V 26%"}, {"frequency_cm-1": 227, "symmetry": "Bg", "area_percent_of_strongest": 2, "kinetic_energy_and_motion": "S 83%, Cu 17%; stretches Cu–S"}, {"frequency_cm-1": 233, "symmetry": "Ag", "area_percent_of_strongest": 1, "kinetic_energy_and_motion": "S 76%, Cu 20%; stretches Cu–S"}, {"frequency_cm-1": 239, "symmetry": "Bg", "area_percent_of_strongest": 1, "kinetic_energy_and_motion": "S 78%, Cu 22%; stretches Cu–S"}, {"frequency_cm-1": 247, "symmetry": "Ag", "area_percent_of_strongest": 5, "kinetic_energy_and_motion": "S 84%, Cu 16%; stretches Cu–S"}, {"frequency_cm-1": 258, "symmetry": "Bg", "area_percent_of_strongest": 2, "kinetic_energy_and_motion": "S 85%; stretches Cu–S"}, {"frequency_cm-1": 266, "symmetry": "Ag", "area_percent_of_strongest": 7, "kinetic_energy_and_motion": "S 93%; stretches Cu–S"}, {"frequency_cm-1": 282, "symmetry": "Ag", "area_percent_of_strongest": 8, "kinetic_energy_and_motion": "S 93%; stretches Cu–S"}, {"frequency_cm-1": 285, "symmetry": "Bg", "area_percent_of_strongest": 4, "kinetic_energy_and_motion": "S 90%; stretches Cu–S"}, {"frequency_cm-1": 323, "symmetry": "Bg", "area_percent_of_strongest": 2, "kinetic_energy_and_motion": "S 77%, Cu 21%; stretches Cu–S"}, {"frequency_cm-1": 328, "symmetry": "Ag", "area_percent_of_strongest": 5, "kinetic_energy_and_motion": "S 82%, Cu 18%; stretches Cu–S"}, {"frequency_cm-1": 405, "symmetry": "Ag", "area_percent_of_strongest": 100, "kinetic_energy_and_motion": "S 98%; stretches V–S"}, {"frequency_cm-1": 456, "symmetry": "Bg", "area_percent_of_strongest": 1, "kinetic_energy_and_motion": "S 50%, V 49%; stretches V–S"}, {"frequency_cm-1": 467, "symmetry": "Ag", "area_percent_of_strongest": 4, "kinetic_energy_and_motion": "S 53%, V 47%; stretches V–S"}, {"frequency_cm-1": 489, "symmetry": "Bg", "area_percent_of_strongest": "<1", "kinetic_energy_and_motion": "V 51%, S 48%; stretches V–S"}], "optical_modes_by_where_symmetry_allows_them": {"Raman": "17Ag + 19Bg", "infrared": "16Au + 17Bu"}, "mean_electronic_permittivity": 7.98}, "structure": {"cell": {"a": 15.148, "b": 8.961, "c": 10.634, "beta": 133.05}, "sites": [["Ba", "8f", 0.1819, 0.0334, 0.0571], ["Cu", "4e", 0, 0.6651, 0.25], ["Cu", "8f", 0.0103, 0.3348, 0.508], ["V", "4e", 0, 0.3609, 0.25], ["S", "8f", 0.1139, 0.5005, 0.9812], ["S", "8f", 0.1214, 0.1871, 0.7399], ["S", "8f", 0.1209, 0.2268, 0.2554]], "relaxed_in": "r²SCAN", "starting_structure": "a calculated one from the Materials Project"}, "ground_state": {"method": "r²SCAN", "program": "dft", "energy_above_hull_meV_per_atom": 23, "magnetic_order": "none"}, "notes_on_the_results": {"notes": ["Its lines under 50 cm⁻¹ aren't counted among the strongest, in the shares or in the efficiencies. They lie close to the laser's own line, and their areas go nearly as the inverse square of an unsure frequency. As calculated, and in percent of the strongest line above 50 cm⁻¹, those areas are 2 at 40 and 5 at 44 cm⁻¹.", "In the vibration at 405 cm⁻¹, with the largest move of an atom taken as 0.1 Å, the first-order changes of length include +0.06 to +0.11 Å for V–S (2.16 to 2.18 Å long, and changing most at 2.18), −0.03 to +0.04 Å for Cu–S (2.24 to 2.46 Å long, and changing most at 2.31) and −0.08 to 0.00 Å for Ba–S (3.15 to 3.63 Å long, and changing most at 3.61).", "For the three strongest lines above 50 cm⁻¹, the sites with at least 15% of the kinetic energy are: S1 (64%) and S3 (34%) in the Ag line at 405 cm⁻¹; Cu2 (64%) and Ba (30%) in the Ag line at 79 cm⁻¹; S3 (54%) and S2 (23%) in the Ag line at 148 cm⁻¹. An element's sites are numbered in the structure's order.", "With a least direct gap of only 0.90 eV in r²SCAN, the Raman strengths are rough, and in our test a gap of 1.2 eV gave ZnO the wrong strongest line. They grow fast as a gap narrows, so any error in the gap shows in them, and a laser of 2.33 eV that is near the real gap, or above it, gives other strengths, by resonance.", "In its harmonic spectrum, by frozen waves, a mode at Γ or on the zone's boundary is too soft, beside the calculation's noise, to be sure of its frequency or that it's real."]}, "run_times": {"this_property": ["r²SCAN DFPT Γ-point phonons, permittivity and Born charges with their ground state (24 atoms, 45 k-points, further k-points of its own for the field's response): 2.7 min on 16 vCPUs (AMD EPYC).", "r²SCAN DFPT Raman tensors and χ⁽²⁾ with their ground state (24 atoms, 3×3×3 k-mesh, 4×4×4 k-mesh for the density and further k-points of its own for the field's response): 9.4 min on 16 vCPUs (Intel Xeon).", "Together these used 3.2 vCPU-hours."]}}